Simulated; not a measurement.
{"material": "amorphous Si₇₅Mg₂₅ oxide", "nominal_atomic_percent": {"Mg": 9.09, "O": 63.64, "Si": 27.27}, "how_its_cells_were_made": "The learned potential PET-MAD-S 1.6 cooled 6 melts of about 99 atoms (starting temperature 3600 to 4400 K) at 79 to 96 K/ps, with its pressure corrected to DFT's, to 45% of their starting temperature, and then to 300 K in a few ps. VASP, in r²SCAN+rVV10 without spin, then relaxed each glass's atoms and volume at 0 K. Springs kept the hot anions from pairing. So fast a quench leaves more disorder than a real glass has, and the composition may really crystallise or unmix.", "cell": "Number 6 of 6. One cell's values scatter about the glass's.", "atoms_in_the_cell": {"Mg": 9, "O": 63, "Si": 27}, "structure": {"method": "A learned potential's quench, last relaxed in r²SCAN+rVV10 by our DFT code.", "cubic_cell_side_angstrom": 10.866, "positions_angstrom": {"Mg": [[9.34, 8.89, 9.66], [10.3, 7.79, 1.87], [1.53, 7.83, 4.95], [9.35, 9.4, 6.65], [6.07, 10.76, 6.28], [3.29, 6.57, 8.0], [3.81, 3.85, 8.81], [8.0, 9.84, 1.46], [2.45, 2.09, 10.79]], "O": [[1.31, 8.95, 8.89], [0.1, 4.65, 2.66], [2.56, 8.45, 0.39], [4.24, 1.41, 6.45], [7.92, 6.88, 4.83], [6.1, 3.61, 2.23], [0.62, 1.62, 0.31], [8.27, 8.21, 0.43], [0.45, 9.02, 6.32], [8.91, 0.69, 0.39], [3.95, 2.23, 1.16], [0.98, 10.18, 3.63], [3.42, 1.8, 8.95], [8.68, 7.95, 8.12], [2.68, 7.96, 6.81], [2.92, 10.56, 1.83], [10.24, 1.2, 2.61], [6.36, 10.73, 1.87], [9.62, 10.84, 4.84], [6.04, 8.35, 8.78], [6.97, 7.01, 2.38], [10.83, 8.13, 0.01], [9.43, 10.71, 8.17], [9.36, 2.68, 4.93], [1.83, 6.52, 9.7], [4.6, 6.13, 1.02], [4.5, 9.88, 10.48], [2.15, 5.49, 1.3], [0.04, 4.96, 10.86], [7.19, 9.18, 6.53], [7.51, 1.09, 3.83], [7.42, 9.27, 3.64], [5.34, 10.62, 4.5], [6.53, 1.92, 0.33], [0.4, 4.1, 6.72], [4.97, 2.68, 4.44], [2.48, 3.12, 5.4], [5.41, 7.68, 4.34], [9.38, 3.17, 1.12], [4.66, 8.71, 2.02], [9.66, 2.55, 7.37], [9.07, 5.94, 1.43], [6.61, 6.53, 6.96], [8.24, 4.56, 6.57], [4.03, 4.73, 3.21], [4.58, 5.84, 9.18], [7.82, 1.02, 6.43], [2.88, 1.04, 4.12], [5.25, 3.93, 10.55], [7.82, 1.8, 8.99], [5.09, 10.7, 8.13], [2.49, 10.6, 7.38], [2.92, 4.85, 7.24], [1.58, 5.56, 4.93], [9.89, 5.07, 4.96], [6.88, 6.02, 10.72], [7.04, 10.41, 10.01], [6.32, 4.87, 4.71], [9.7, 9.54, 2.39], [2.35, 3.93, 10.05], [0.17, 7.15, 3.58], [3.12, 9.21, 4.19], [3.12, 7.03, 3.12]], "Si": [[7.73, 6.79, 0.97], [10.12, 1.69, 1.06], [6.5, 10.71, 3.43], [10.06, 4.62, 1.33], [10.33, 10.64, 3.35], [5.67, 9.8, 9.38], [2.53, 10.55, 3.41], [6.97, 7.73, 3.84], [4.18, 8.2, 3.47], [3.49, 5.78, 2.14], [1.62, 5.17, 10.66], [1.85, 4.41, 6.13], [3.68, 0.72, 7.83], [5.38, 2.84, 0.95], [1.71, 9.16, 7.32], [5.33, 5.55, 10.55], [5.43, 4.01, 3.65], [8.6, 1.29, 4.97], [3.64, 2.07, 5.07], [7.15, 7.95, 7.59], [0.16, 5.58, 4.01], [7.56, 1.07, 10.39], [9.7, 3.8, 6.15], [8.81, 1.29, 7.81], [7.34, 5.63, 5.77], [3.7, 9.44, 0.95], [1.4, 8.04, 10.21]]}}, "density": {"method": "The volume that VASP's r²SCAN+rVV10 gave after the learned potential's quench.", "known_error": "It was 4% from the measured density (root mean square) in 45 oxide glasses and dense films.", "g_per_cm3": 2.57}, "thermal_conductivity": {"method": "Calculated by the harmonic theory of Allen and Feldman, in r²SCAN+rVV10 without spin, by our plane-wave PAW DFT code. That relaxed the cell's atoms again at its volume, to 0.003 eV/Å, and found its force constants by perturbation theory, at 500 eV and Γ. They were interpolated to 4×4×4 wavevectors, with the long-ranged forces of the Born charges. A mode's diffusivity sums its couplings to the others by the heat flux, and we gave that sum's delta function a Gaussian's standard deviation of 1.5 meV, which is four spacings of the lower half of the modes. The modes have Bose–Einstein statistics, and the structure is frozen at every temperature. Anharmonicity, the long free paths of sound waves, any electrons' heat and a film's interfaces are left out.", "known_error": "It usually reads low, and it failed its check on films. For about 55 bulk oxide glasses at room temperature, it gave a median 0.8 of the measured value, and 0.65 to 1.1 for eight in ten. About a quarter of those were measured as diffusivities, which we multiplied by our own heat capacities. For 19 oxide and nitride films the median was 0.8 too, but that range was 0.5 to 1.6, and it predicted the changes between one laboratory's films no better than assuming none. In–Zn and In–Ga–Zn oxides read 0.45 to 0.75, and no oxide of Hf or Zr could be checked. Other temperatures are nearly unchecked, and the cold values can be much lower still, as Si₃N₄'s was at 100 K.", "at_300_k_w_per_m_k": 1.03, "along_x_y_and_z_at_300_k_w_per_m_k": [1.02, 1.08, 0.995], "by_temperature_w_per_m_k": {"100 K": 0.501, "150 K": 0.709, "200 K": 0.852, "250 K": 0.955, "300 K": 1.03, "400 K": 1.13, "500 K": 1.19, "600 K": 1.24}}, "dielectric_response": {"method": "Perturbation theory in r²SCAN+rVV10 by our DFT code, on a shifted 2×2×2 mesh, with the ions' part from the harmonic modes at Γ. One soft mode can dominate that part in a cell.", "known_error": "These weren't themselves checked against measurements. In 356 oxide cells both constants were a median 2% above those of a method in VASP, whose static constant erred by about 25% against measured oxides. That one was 1.6 to 1.8 times too high for five of nine films with much La or Zr, and only 0.4 to 0.6 of the four highest measured constants, those of Nb₂O₅, SrTa₂O₆, LaLuO₃ and a bismuth borate.", "electronic_dielectric_constant": 2.4, "static_dielectric_constant": 5.85, "mean_born_charges_e": {"Mg": 2.04, "O": -1.66, "Si": 3.19}}, "run_times": ["r²SCAN+rVV10 relaxation, perturbation theory with a field and Allen–Feldman sums in our DFT code (99 atoms): 363 s on 16 vCPUs (AMD EPYC)."]}